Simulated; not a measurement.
{"film": "amorphous InGaZnO₄ of low density (5.24 g/cm³)", "defect": "two H in an oxygen vacancy", "method": "Plane-wave PAW DFT in VASP 6.6.1, with the potentials In_d, Ga_d_GW, Zn, O and H, at 450 eV, in a periodic amorphous cell of about 72 metal atoms, made self-consistent at the one k-point (¼, ¼, ¼). Each run begins with a rough one in PBEsol, which in a charged cell gives a BRMIX warning, as it starts from neutral atoms. Every run is a single point at a structure that r²SCAN relaxed in our DFT code, in a cell that a learned potential had quenched. A defect's structure is a minimum from a search about one site. It needn't be the lowest there, nor its charge the stable one. The cell has one defect for about 100 O, and a uniform background cancels any charge. Its O are matched to the perfect film's by the least movement, which also names any vacant site, and a distance from the defect is from the nearest of that site and its H. r²SCAN and LAK are meta-GGAs, and HSE06 is a screened hybrid. A shift is a core electron's binding energy, as XPS sees it, less its element's mean in the perfect cell. An initial-state shift has no hole, and is that of the depth of r²SCAN's 1s level, for the metals too. A shift with the hole comes from the cost in total energy of taking an electron from one atom's O 1s, In 3d, Ga 2p or Zn 2p shell and out of the cell, while the valence electrons relax, without spin, and the atoms and the other core electrons are held. That cost less the 1s level's depth is set against its mean over eight O, or two atoms of that metal, drawn at random from the perfect cell, and the difference is added to the initial-state shift. A defect's cell is aligned with the perfect one on the levels of the half of the atoms that lie furthest from the defect. The atoms described are any hydroxyl's O, the nearest metal to any H on metal and, where electrons are trapped, the nearby metal or pair of metals whose spheres gain most s electrons in r²SCAN. Beside an H, those must also match the metals that hold the electrons in our DFT code. If that leaves no O or no metal, the most changed one is added, which is that within 4 Å whose 1s level the defect moves most, up or down. In, Ga and Zn count as bonded to O within 2.65, 2.35 and 2.5 Å, and to H within 2.45, 2.2 and 2.25, and H to O within 1.3.", "film's_making": "The film is modelled by 8 cubic, periodic and stoichiometric cells of 168 atoms, with no surface and no hydrogen of their own. A learned potential cooled each from a melt, at 10 K/ps from 1,900 to 700 K, in a swollen box that it then released, which left it less dense, with wider voids. r²SCAN relaxed the cells to zero pressure, though a cube keeps a shear stress of about 1 GPa, and aged them: it put a vacancy (neutral, and +2) or a proton at each O, or a hydride beside each metal atom, relaxed, undid that and relaxed again, and kept any form that was over 0.04 eV lower with no O–O or metal–metal bond. A wider search can still find lower ones. A sputtered or ALD film isn't made so, and its structure may differ.", "known_errors": "An initial-state shift can have the wrong sign beside a defect: in our first 450 or so defects, r²SCAN's hole added 0.4 to 1.0 eV at a hydroxyl, and took 0.3 to 1.0 eV from a metal with trapped electrons, 0.2 ± 0.1 from a hydride's metal and 0.1 ± 0.2 from an O beside a vacancy. Beside a charged defect that was alone, with no free carriers, the shifts would be roughly 0.2 eV higher for each positive charge and lower for each negative one, which can be 100% of them, and that isn't added. The few drawn atoms leave the zero of the shifts with a hole unsure by about 0.04 eV, or 8% of a shift of 0.5 eV. In five defects' cells, a cutoff of 600 eV or four k-points moved r²SCAN's shifts by at most 0.01 eV, or 2% of their mean size. Between gases, such shifts were within about 5% of those of PySCF with all electrons, though each metal had only two or three gases. No larger cell was tried, and no second code has repeated a film.", "lab_check": "Against hydroxyls' measured O 1s shifts in eight crystalline hydroxides and oxyhydroxides, r²SCAN's were 14% (0.16 eV) off on average, mostly too small, which passes our bar of 25%. LAK's and HSE06's were 12% off. In amorphous InGaZnO₄, ZnGa₂O₄ and ZnAl₂O₄, seven separations of O 1s from a metal's line, less the same in that metal's own oxide, were 92% (0.23 eV) off in r²SCAN, which misses that bar, though the sources themselves scatter by 0.1 to 0.3 eV. The shifts of metal–metal bonds in GaSe and InSe had the right sign and were 33% too small, but are too few for a test. No shift at a vacancy or a hydride was checked.", "series": "XPS shifts: pairs of H in oxygen vacancies in amorphous InGaZnO₄ of low density (5.24 g/cm³)", "cell": {"name": "cell 6, site 159", "atoms_with_no_defect": "In24 Ga24 Zn24 O96", "side_Å": 13.49, "film's_density_g/cm³": 5.24}, "charge": "+2", "hydrogen_is": "one H on metal and a hydroxyl", "metals_about_the_vacant_site_in_the_perfect_film": "In2Ga", "atoms_within_4_Å_of_the_defect_or_described_below,_by_their_numbers_in_this_cell,_xyz_in_Å": "the vacant site: 0.13 0.00 -0.30; H 167: 0.00 0.00 0.00; H 168: -0.79 0.63 -2.18; O 119: -0.03 0.75 -2.78; Ga 46: -1.14 -1.14 0.20; In 19: 2.12 0.20 0.84; O 154: -2.12 -1.13 -1.35; In 9: 1.51 -0.61 -2.23; O 79: 2.25 -1.62 -0.31; O 115: 2.41 1.13 -1.16; In 7: 0.07 2.74 -3.67; O 76: -1.86 -0.93 1.86; Ga 34: -2.18 0.44 -4.65; O 129: -0.39 -2.82 0.46; O 74: -3.43 0.61 -3.32; O 152: 1.15 -0.07 2.68; O 159: -0.49 3.45 -1.32; Zn 60: -1.45 -2.19 -2.85; O 132: -1.70 2.27 -4.59; O 124: 0.41 -2.38 -2.27; O 108: -1.35 -1.21 -4.63; Ga 28: -3.77 -0.40 -1.81; O 149: 1.80 2.35 1.24; Ga 44: 1.05 -3.08 -0.70; O 162: -3.44 2.43 -1.14; In 5: 1.51 3.12 -0.77; Ga 43: -2.13 3.49 -0.51; Zn 51: -3.84 2.56 -3.10; In 17: 0.90 2.08 3.07; In 22: -0.84 -0.27 3.75; O 146: -1.08 1.76 3.40", "atoms": [{"line": "O 1s of atom 119", "is": "a hydroxyl's O", "neighbours_(and_how_many_O_each_metal_has)": "In at 2.12 Å (5 O), In at 2.19 Å (6 O); H at 0.969 Å", "from_the_defect_Å": 0.97, "in_the_perfect_film": "Ga at 1.95 Å (5 O), In at 2.07 Å (5 O), In at 2.07 Å (6 O)", "moved_from_there_Å": 0.62, "initial-state_shift_in_r²SCAN_eV": 1.02, "of_which_the_change_from_the_perfect_film_eV": 1.44, "shift_with_the_hole_eV": {"r²SCAN": 1.65, "LAK": 1.82, "HSE06": 1.68}}, {"line": "Ga 2p of atom 46", "is": "the nearest metal to an H on metal", "neighbours": "O at 1.82, 1.83 and 1.86 Å; H at 1.62 Å; nearest metal Ga at 3.06 Å", "from_the_defect_Å": 1.62, "in_the_perfect_film": "O at 1.82, 1.83, 1.85 and 1.87 Å; nearest metal Ga at 3.04 Å", "moved_from_there_Å": 0.1, "initial-state_shift_in_r²SCAN_eV": 0.57, "of_which_the_change_from_the_perfect_film_eV": 0.75, "shift_with_the_hole_eV": {"r²SCAN": 0.44, "LAK": 0.46, "HSE06": 0.46}}], "other_atoms_within_4_Å": {"columns": "the atom (and its neighbours), its distance from the defect in Å, its initial-state shift in r²SCAN, and the change in that from the perfect film, in eV", "rows": ["In 19 (5 O and 1 H, was 6 O) 2.29 0.50 0.73", "O 154 (Ga2Zn) 2.35 0.40 0.47", "In 9 (5 O) 2.44 0.58 0.68", "O 79 (In3Ga, was In2Ga) 2.66 0.61 0.83", "O 115 (In3Ga) 2.68 0.64 0.53", "In 7 (6 O) 2.72 0.25 0.22", "O 76 (InGa2) 2.79 0.52 0.12", "Ga 34 (4 O, was 5 O) 2.85 0.10 0.48", "O 129 (InGa2) 2.88 0.52 0.42", "O 74 (Ga2Zn) 2.88 -0.07 0.48", "O 152 (In4) 2.92 0.21 0.20", "O 159 (In2GaZn) 2.97 0.61 0.09", "Zn 60 (4 O) 2.97 0.29 0.30", "O 132 (In2Ga, was In2GaZn) 3.06 0.08 0.34", "O 124 (InGaZn) 3.10 0.40 0.52", "O 108 (Ga2Zn) 3.12 0.21 0.63", "Ga 28 (4 O) 3.17 -0.32 0.32", "O 149 (In3Zn) 3.21 0.72 0.26", "Ga 44 (4 O) 3.24 0.36 0.45", "O 162 (InGaZn, was InGaZn2) 3.37 -0.22 -0.07", "In 5 (5 O) 3.45 0.47 0.19", "Ga 43 (4 O) 3.58 0.39 -0.05", "Zn 51 (4 O, was 5 O) 3.73 -0.41 0.19", "In 17 (5 O) 3.81 0.41 0.07", "In 22 (6 O) 3.85 0.10 0.10", "O 146 (In3) 3.98 0.17 0.04"]}, "initial-state_shifts_in_r²SCAN_of_the_cell's_94_O_other_than_a_hydroxyl's": {"mean_change_from_the_perfect_film_of_the_14_within_4_Å_eV": 0.35, "greatest_eV": {"here": 1.02, "at_the_same_sites_in_the_perfect_film": 1.04}, "number_over_+0.8_eV": {"here": 4, "at_the_same_sites_in_the_perfect_film": 4}}, "rough_addition_to_the_shifts_beside_the_defect_if_it_were_alone,_with_no_background_or_free_carriers,_as_a_point_charge_in_the_film's_calculated_static_permittivity_eV": 0.5, "mean_seconds_for_one_hole_on_16_vCPUs,_with_the_last_two_starting_from_r²SCAN's_orbitals": {"the start in PBEsol": 366, "r²SCAN": 556, "LAK": 617, "HSE06": 2542}, "run_times": ["r²SCAN ground state, with core levels and field gradients, in VASP, 2 runs (168 to 169 atoms): 614 to 827 s each on 16 vCPUs (AMD EPYC, Intel Xeon).", "single points with a core hole in r²SCAN, then LAK, then HSE06, in VASP, 2 runs (169 atoms): 3,885 to 4,281 s each on 16 vCPUs (AMD EPYC).", "LAK ground state, with core levels and field gradients, in VASP (169 atoms): 955 s on 16 vCPUs (Intel Xeon).", "HSE06 ground state, with core levels and field gradients, in VASP (169 atoms): 3,318 s on 16 vCPUs (Intel Xeon)."]}